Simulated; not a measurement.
{"formula": "Rb2Cr4O13", "space_group": "P2_1/c", "property": "orbital make-up of the electronic states", "method": {"name": "r²SCAN, with Löwdin's projections of the states", "program": "our DFT code", "known_error": "In our tests on 61 crystals, our DFT code and VASP agreed within 0.05 eV on a centre and 1 point on a share nine times in ten, but another choice of orbitals often changes a share by 10 to 60% of itself, and typically moves a centre by 0.1 eV, or by 0.3 for an early metal's d and 0.7 for a metal's p."}, "notes": ["Our DFT code projects the states on free atoms' orbitals, made orthogonal by Löwdin's method, and our own script averages over energy, so counts and shares are approximate.", "A shell's centre is the mean energy of the middle 80% of its filled states, over all its element's atoms, and its marks are the means around their 10% and 90% points. Its count includes its share of the bonds, so a formally empty shell has one too.", "What a shell has below the lowest energy that is counted, as in the 2s bands of N, O and F, is left out, so its count can be short.", "Energies are from the valence-band top, and states are counted down to −12 eV, or −17 for Rb 4p. A shell may have gaps between its marks, so its centre is a mean and needn't be a level. Weight in a distant band can pull a mark far out, and the centre too.", "The shares of the highest filled and the lowest empty state are means over any states that are degenerate with them. Those within 0.3 eV can differ, since a flatter band nearby can outweigh that state.", "The rest of the states lies in shells that aren't named, such as most elements' outer s, or in no orbital, as between the atoms. Most metals' empty p shells aren't projected on, so their neighbours' counts and shares take in part of that weight.", "These states are calculated without spin–orbit coupling, which would split Rb 4p.", "The remaining notes are on the crystal's structure and ground state.", "The gap in r²SCAN is typically 20 to 30% too narrow, by our tests."], "structure": {"cell": {"a": 17.518, "b": 7.745, "c": 9.498, "beta": 92.25}, "sites": [["Rb", "4e", 0.0631, 0.1636, 0.3145], ["Rb", "4e", 0.4314, 0.6463, 0.1907], ["Cr", "4e", 0.0918, 0.6879, 0.4492], ["Cr", "4e", 0.2443, 0.1722, 0.0879], ["Cr", "4e", 0.2525, 0.6398, 0.8224], ["Cr", "4e", 0.4154, 0.1893, 0.0329], ["O", "4e", 0.0201, 0.6837, 0.9296], ["O", "4e", 0.0829, 0.5362, 0.336], ["O", "4e", 0.0955, 0.6119, 0.6061], ["O", "4e", 0.1754, 0.682, 0.9201], ["O", "4e", 0.1725, 0.2055, 0.5689], ["O", "4e", 0.2408, 0.0696, 0.252], ["O", "4e", 0.2436, 0.0338, 0.9674], ["O", "4e", 0.2602, 0.7267, 0.1999], ["O", "4e", 0.3284, 0.6441, 0.9171], ["O", "4e", 0.3262, 0.2085, 0.5802], ["O", "4e", 0.4122, 0.156, 0.867], ["O", "4e", 0.4247, 0.0124, 0.1187], ["O", "4e", 0.4843, 0.1813, 0.574]], "relaxed_in": "r²SCAN", "starting_structure": "a measured one from the Crystallography Open Database"}, "values": {"filled_shells": {"Rb 4p": {"electrons_per_atom": 6.0, "centre_eV": -7.77, "lower_mark_eV": -7.9, "upper_mark_eV": -7.5}, "Cr 3d": {"electrons_per_atom": 3.9, "centre_eV": -3.7, "lower_mark_eV": -5.0, "upper_mark_eV": -2.6}, "O 2p": {"electrons_per_atom": 4.6, "centre_eV": -2.26, "lower_mark_eV": -4.4, "upper_mark_eV": -0.5}}, "shares_within_0.3_eV_of_the_valence_band_top_percent": {"O 2p": 99, "the rest": 1}, "shares_within_0.3_eV_of_the_conduction_band_bottom_percent": {"Cr 3d": 56, "O 2p": 40, "the rest": 4}, "shares_of_the_highest_filled_state_percent": {"O 2p": 99, "the rest": 1}, "shares_of_the_lowest_empty_state_percent": {"Cr 3d": 57, "O 2p": 39, "the rest": 4}}, "ground_state": {"method": "r²SCAN", "program": "our DFT code", "energy_above_hull_meV_per_atom": 20, "magnetic_order": "none"}, "notes_on_the_results": {"notes": ["The highest energy at which Rb 4p holds most of the states is −7.62 eV, and the next band begins 2.25 eV above that."]}, "run_times": {"this_property": ["Our DFT code, r²SCAN single point with density of states (76 atoms, 36 k-points, 168-point k-mesh for the density of states): 9.8 min on 16 vCPUs (AMD EPYC)."]}}